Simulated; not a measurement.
{"formula": "K2CdO2", "space_group": "Pbcn", "property": "point defect", "of": {"defect": "N on O's site"}, "method": {"name": "r²SCAN supercell at one k-point, searched from several starting structures in PBEsol, corrected for its size, and set against HSE06's band edges", "program": "VASP 6.6.1, with our DFT code for the band edges and the permittivity, and pydefect 0.10.1 for the correction", "known_error": "Twenty-four acceptors' levels were 0.26 eV from measured ones on average, and mostly too deep; formation energies were 0.5 eV off for Schottky and Frenkel pairs, nearly all in halides, and a like calculation of neutral oxygen vacancies was 0.8 eV off."}, "notes": ["Charges from +1 to −1 were calculated, in a supercell of 80 atoms whose images lie 12.3 Å apart. There, at one mean-value k-point, away from Γ, VASP relaxed nine defect structures with PBEsol, and then, with r²SCAN, the best at each charge that the defect held. A relaxation stops, often at its first step in the second functional, once it is predicted to gain under 4 meV more in the first or 8 meV in the second, and that gain is counted. One that runs out of steps may have up to 50 meV left. The size correction (after Kumagai and Oba) uses a static permittivity of 8.4 to 11.5 by axis.", "N₂ and O₂ are taken as no richer than at 1000 K and 1 bar, and all else is at 0 K.", "Each charge's spin was chosen at a k-point that splits degenerate levels, and in PBEsol unless another came close there, so a higher one may be the true one. Only the nearest neighbours are listed, so longer bonds may be left out. HSE06 often makes so wide a gap too narrow, by a few tenths of an eV or, in the widest, by over 2 eV, so levels may lie further from one edge or both than is given, and one just inside the true gap may be missed. The edges' error also passes into the formation energies of charged states, and of those with a shallow or localised carrier.", "The remaining notes are on the crystal's structure and ground state.", "The gap of an oxide of Zn, Cd, In or tetravalent Sn in r²SCAN is often half the real one."], "caution": "The crystal's structure or ground state is in some doubt; see the notes after the results.", "structure": {"cell": {"a": 9.974, "b": 6.173, "c": 6.196}, "sites": [["K", "8d", 0.1554, 0.102, 0.1087], ["Cd", "4c", 0, 0.5388, 0.25], ["O", "8d", 0.0992, 0.3003, 0.4794]], "relaxed_in": "r²SCAN", "starting_structure": "a measured one from the Crystallography Open Database"}, "values": {"host_band_gap_eV": 2.73, "stable_charges": [1, 0, -1], "transition_levels": [{"charges": "+1/0", "above_valence_band_eV": 0.83, "below_conduction_band_eV": 1.9}, {"charges": "0/-1", "above_valence_band_eV": 2.31, "below_conduction_band_eV": 0.41}], "formation_energy_with_fermi_level_at_valence_band_top_eV": {"+1": 2.15, "0": 2.97, "-1": 5.29}, "formation_energy_with_fermi_level_in_mid_gap_eV": 2.97, "growth_for_these_energies": {"favours_the_defect": "most", "chemical_potentials_from_elements_at_0_K_eV": {"N": -1.03, "O": -2.73}, "in_equilibrium_with": ["N₂ gas at 1000 K and 1 bar", "solid K₆CdO₄ from the Materials Project", "solid KCd₁₃ from the Materials Project"]}, "unpaired_electrons": {"+1": 2, "0": 1, "-1": 0}, "capture_of_a_carrier": {"charge_before": -1, "captures": "hole", "zero_phonon_line_eV": 2.31, "relaxation_energy_eV": 0.67, "mean_phonon_energy_meV": 40, "huang_rhys_factor": 16.6, "classical_barrier_to_nonradiative_capture_eV": 1.02, "emission_peak_if_radiative_eV": 1.65, "emission_width_at_300_K_eV": 0.48}}, "ground_state": {"method": "r²SCAN", "program": "our DFT code", "energy_above_hull_meV_per_atom": 0, "magnetic_order": "none"}, "notes_on_the_results": {"notes": ["Aligned by the mean electrostatic potential, HSE06's valence-band top lies 0.67 eV below r²SCAN's, and its conduction-band bottom 0.25 eV above r²SCAN's, whose gap is 1.81 eV with the supercell's settings. Unless it is said below, a deep level stays put while those edges move, so its depth changes by that edge's shift.", "At a charge of −1, it has 2 Cd at 2.16 to 2.21 Å and 4 K at 2.67 to 2.91 Å, where O had 2 Cd at 2.19 to 2.27 Å and 4 K at 2.65 to 2.87 Å. At a charge of 0, with one unpaired electron and 83% of the atoms' spin on one N, it has 2 Cd at 2.21 to 2.28 Å and 4 K at 2.66 to 2.91 Å, where O had 2 Cd at 2.19 to 2.27 Å and 4 K at 2.65 to 2.87 Å. At a charge of +1, with two unpaired electrons and 67% of the atoms' spin on one N, it has 2 Cd at 2.19 to 2.27 Å and 4 K at 2.76 to 3.06 Å, where O had 2 Cd at 2.19 to 2.27 Å and 4 K at 2.65 to 2.87 Å.", "At a charge of −1 the defect can capture a hole from the valence-band top, which frees 2.31 eV. The atoms then move, by 2.4 amu^½ Å in mass-weighted distance, and give 0.67 eV to phonons, so the emission peaks at 1.65 eV. Of that relaxation, 0.34 eV is the correction for the cell's size, mostly for the ions' polarisation beyond it. The motion and its forces are only those within the cell. By the forces that set off that motion, the phonons' mean energy is 40 meV, and so the Huang–Rhys factor is 17. That makes the band 0.39 eV wide at half its height in the cold, and 0.48 eV at 300 K. The two states' parabolas cross 1.0 eV up, which is the classical barrier to capture without light. Any error in HSE06's gap passes into these energies. Stiff modes rule the phonons' mean energy, so the Huang–Rhys factor is a lower bound. The hole is taken from its band's edge, though by this method it first traps itself in this crystal, by 0.46 eV, which would lower the zero-phonon line by as much. In our tests in GaN, this method's emission peaks were 0.15 to 0.9 eV too low.", "The remaining notes are on the crystal's structure and ground state.", "Learned potentials relaxed some other structures of this formula and put them higher, and DFT didn't calculate them, so one may still be lower."]}, "run_times": {"this_property": ["Our DFT code, r²SCAN single point (20 atoms, 24 k-points): 21 s on 4 vCPUs (Intel Xeon).", "Our DFT code, HSE06 single point (20 atoms, 24 k-points): 69 s on 16 vCPUs (AMD EPYC).", "Our DFT code, r²SCAN single point with band energies (20 atoms, 75 k-points, bands at 4 k-points): 37 s on 4 vCPUs (Intel Xeon).", "Our DFT code, r²SCAN DFPT Γ-point phonons, permittivity and Born charges with their ground state (20 atoms, 36 k-points, further k-points of its own for the field's response): 97 s on 16 vCPUs (AMD EPYC).", "pydefect, finite-size charge corrections, 10 runs: 2 s each on 4 vCPUs, summing to 20 s.", "Its runs, timed or not, include those on the perfect crystal, and any on an element, but not those behind its hull of competing phases."]}}